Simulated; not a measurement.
{"series": "Core levels after adsorption of AlEt3 on hydroxylated SiO₂", "what_changes": "its form and face", "about": "These values are gathered from the members' own records, and the series may have further members that aren't given here. A pair of members is compared in the methods that have both. The methods disagree on it if two put it in opposite orders, each by more than any stated margin, and it's otherwise too close to tell if one is within that margin. Signs are counted likewise. A percentage is null where the mean size is within the margin. Agreement between methods doesn't show that they're right.", "quantities": [{"quantity": "Al 2p3/2 binding energy from the clean face's vacuum level, in eV", "methods_and_checks": ["Plane-wave PAW DFT in VASP 6.6.1, as the difference of total energies with and without a core hole, corrected on a surface for the hole's periodic images. Each functional takes the same structure, which r²SCAN+rVV10 in our DFT code relaxed, mostly from a learned potential's proposal. Each element's binding energies are tied to one measured line, so the functionals' agreement on their size shows little, and it's their changes between members that test them. The runs have a frozen core, and on our test molecules r²SCAN's 2p shifts of Al, Si, P and S were on average 6 to 7% larger than all-electron PySCF's, by up to 0.6 eV, and some metals' were off by as large a share or more. A small shift whose initial- and final-state parts nearly cancel can be off by a larger one. A member with unlike atoms of an element gives the sort that its note names. Unless the quantity names an element, that atom can be of another element from one member to the next, as the one that binds comes first. Outside metals each face has its own zero, its vacuum level, so a change of binding energy between faces includes that of their potentials, and spectra wouldn't show it as it stands. Members can differ in their site and coverage, and their own records have the known errors."], "members": [{"member": "α-quartz SiO₂(0001) with 9.7 geminal silanols per nm²", "note": "2p3/2 of Al in AlEt3, bonded to 3 C, and to O of the surface; its sort is unchecked against measurements", "r²SCAN": 77.67, "HSE06": 77.62, "PBEsol": 77.58}, {"member": "α-cristobalite SiO₂(101) with 4.9 single silanols per nm²", "note": "2p3/2 of Al in AlEt3, bonded to 3 C, and to O of the surface; its sort is unchecked against measurements", "r²SCAN": 77.53, "HSE06": 77.48, "PBEsol": 77.45}, {"member": "amorphous SiO₂ with 4.1 OH per nm²", "note": "2p3/2 of Al in AlEt3, bonded to 3 C, and to O of the surface; its sort is unchecked against measurements", "r²SCAN": 77.69, "HSE06": 77.64, "PBEsol": 77.59}], "agreement": {"margin": 0.1, "all methods": {"on_each_member's_sign": {"agree": 3, "disagree": 0}, "on_each_pair's_order": {"agree": 2, "disagree": 0, "too_close_to_tell": 1}}, "HSE06 against r²SCAN": {"on_each_member's_sign": {"agree": 3, "disagree": 0}, "on_each_pair's_order": {"agree": 2, "disagree": 0, "too_close_to_tell": 1}, "mean_difference": -0.05, "mean_absolute_difference_as_percent_of_the_mean_size": 0.1, "mean_absolute_difference_in_changes_between_members_as_percent_of_their_mean_size": 0.0}, "PBEsol against r²SCAN": {"on_each_member's_sign": {"agree": 3, "disagree": 0}, "on_each_pair's_order": {"agree": 2, "disagree": 0, "too_close_to_tell": 1}, "mean_difference": -0.09, "mean_absolute_difference_as_percent_of_the_mean_size": 0.1, "mean_absolute_difference_in_changes_between_members_as_percent_of_their_mean_size": 12.5}}}, {"quantity": "shift from free AlEt3's Al bonded to 3 C, in eV", "methods_and_checks": ["Plane-wave PAW DFT in VASP 6.6.1, as the difference of total energies with and without a core hole, corrected on a surface for the hole's periodic images. Each functional takes the same structure, which r²SCAN+rVV10 in our DFT code relaxed, mostly from a learned potential's proposal. Each element's binding energies are tied to one measured line, so the functionals' agreement on their size shows little, and it's their changes between members that test them. The runs have a frozen core, and on our test molecules r²SCAN's 2p shifts of Al, Si, P and S were on average 6 to 7% larger than all-electron PySCF's, by up to 0.6 eV, and some metals' were off by as large a share or more. A small shift whose initial- and final-state parts nearly cancel can be off by a larger one. A member with unlike atoms of an element gives the sort that its note names. Unless the quantity names an element, that atom can be of another element from one member to the next, as the one that binds comes first. Outside metals each face has its own zero, its vacuum level, so a change of binding energy between faces includes that of their potentials, and spectra wouldn't show it as it stands. Members can differ in their site and coverage, and their own records have the known errors."], "members": [{"member": "α-quartz SiO₂(0001) with 9.7 geminal silanols per nm²", "note": "2p3/2 of Al in AlEt3, bonded to 3 C, and to O of the surface; counted from free AlEt3's Al bonded to 3 C; its sort is unchecked against measurements", "r²SCAN": -1.23, "HSE06": -1.26, "PBEsol": -1.29}, {"member": "α-cristobalite SiO₂(101) with 4.9 single silanols per nm²", "note": "2p3/2 of Al in AlEt3, bonded to 3 C, and to O of the surface; counted from free AlEt3's Al bonded to 3 C; its sort is unchecked against measurements", "r²SCAN": -1.37, "HSE06": -1.4, "PBEsol": -1.42}, {"member": "amorphous SiO₂ with 4.1 OH per nm²", "note": "2p3/2 of Al in AlEt3, bonded to 3 C, and to O of the surface; counted from free AlEt3's Al bonded to 3 C; its sort is unchecked against measurements", "r²SCAN": -1.21, "HSE06": -1.24, "PBEsol": -1.28}], "agreement": {"margin": 0.1, "all methods": {"on_each_member's_sign": {"agree": 3, "disagree": 0}, "on_each_pair's_order": {"agree": 2, "disagree": 0, "too_close_to_tell": 1}}, "HSE06 against r²SCAN": {"on_each_member's_sign": {"agree": 3, "disagree": 0}, "on_each_pair's_order": {"agree": 2, "disagree": 0, "too_close_to_tell": 1}, "mean_difference": -0.03, "mean_absolute_difference_as_percent_of_the_mean_size": 2.4, "mean_absolute_difference_in_changes_between_members_as_percent_of_their_mean_size": 0.0}, "PBEsol against r²SCAN": {"on_each_member's_sign": {"agree": 3, "disagree": 0}, "on_each_pair's_order": {"agree": 2, "disagree": 0, "too_close_to_tell": 1}, "mean_difference": -0.06, "mean_absolute_difference_as_percent_of_the_mean_size": 4.7, "mean_absolute_difference_in_changes_between_members_as_percent_of_their_mean_size": 12.5}}}, {"quantity": "C 1s binding energy from the clean face's vacuum level, in eV", "methods_and_checks": ["Plane-wave PAW DFT in VASP 6.6.1, as the difference of total energies with and without a core hole, corrected on a surface for the hole's periodic images. Each functional takes the same structure, which r²SCAN+rVV10 in our DFT code relaxed, mostly from a learned potential's proposal. Each element's binding energies are tied to one measured line, so the functionals' agreement on their size shows little, and it's their changes between members that test them. The runs have a frozen core, and on our test molecules r²SCAN's 2p shifts of Al, Si, P and S were on average 6 to 7% larger than all-electron PySCF's, by up to 0.6 eV, and some metals' were off by as large a share or more. A small shift whose initial- and final-state parts nearly cancel can be off by a larger one. A member with unlike atoms of an element gives the sort that its note names. Unless the quantity names an element, that atom can be of another element from one member to the next, as the one that binds comes first. Outside metals each face has its own zero, its vacuum level, so a change of binding energy between faces includes that of their potentials, and spectra wouldn't show it as it stands. Members can differ in their site and coverage, and their own records have the known errors."], "members": [{"member": "α-quartz SiO₂(0001) with 9.7 geminal silanols per nm²", "note": "1s of C in AlEt3, bonded to 2 H, C and Al; its sort is unchecked against measurements", "r²SCAN": 288.37, "HSE06": 288.41, "PBEsol": 288.47}, {"member": "α-cristobalite SiO₂(101) with 4.9 single silanols per nm²", "note": "1s of C in AlEt3, bonded to 2 H, C and Al; its sort is unchecked against measurements", "r²SCAN": 288.46, "HSE06": 288.5, "PBEsol": 288.57}, {"member": "amorphous SiO₂ with 4.1 OH per nm²", "note": "1s of C in AlEt3, bonded to 2 H, C and Al; its sort is unchecked against measurements", "r²SCAN": 288.39, "HSE06": 288.43, "PBEsol": 288.47}], "agreement": {"margin": 0.1, "all methods": {"on_each_member's_sign": {"agree": 3, "disagree": 0}, "on_each_pair's_order": {"agree": 0, "disagree": 0, "too_close_to_tell": 3}}, "HSE06 against r²SCAN": {"on_each_member's_sign": {"agree": 3, "disagree": 0}, "on_each_pair's_order": {"agree": 0, "disagree": 0, "too_close_to_tell": 3}, "mean_difference": 0.04, "mean_absolute_difference_as_percent_of_the_mean_size": 0.0, "mean_absolute_difference_in_changes_between_members_as_percent_of_their_mean_size": null}, "PBEsol against r²SCAN": {"on_each_member's_sign": {"agree": 3, "disagree": 0}, "on_each_pair's_order": {"agree": 0, "disagree": 0, "too_close_to_tell": 3}, "mean_difference": 0.0967, "mean_absolute_difference_as_percent_of_the_mean_size": 0.0, "mean_absolute_difference_in_changes_between_members_as_percent_of_their_mean_size": null}}}, {"quantity": "shift from free AlEt3's C bonded to 2 H, C and Al, in eV", "methods_and_checks": ["Plane-wave PAW DFT in VASP 6.6.1, as the difference of total energies with and without a core hole, corrected on a surface for the hole's periodic images. Each functional takes the same structure, which r²SCAN+rVV10 in our DFT code relaxed, mostly from a learned potential's proposal. Each element's binding energies are tied to one measured line, so the functionals' agreement on their size shows little, and it's their changes between members that test them. The runs have a frozen core, and on our test molecules r²SCAN's 2p shifts of Al, Si, P and S were on average 6 to 7% larger than all-electron PySCF's, by up to 0.6 eV, and some metals' were off by as large a share or more. A small shift whose initial- and final-state parts nearly cancel can be off by a larger one. A member with unlike atoms of an element gives the sort that its note names. Unless the quantity names an element, that atom can be of another element from one member to the next, as the one that binds comes first. Outside metals each face has its own zero, its vacuum level, so a change of binding energy between faces includes that of their potentials, and spectra wouldn't show it as it stands. Members can differ in their site and coverage, and their own records have the known errors."], "members": [{"member": "α-quartz SiO₂(0001) with 9.7 geminal silanols per nm²", "note": "1s of C in AlEt3, bonded to 2 H, C and Al; counted from free AlEt3's C bonded to 2 H, C and Al; its sort is unchecked against measurements", "r²SCAN": -0.99, "HSE06": -0.99, "PBEsol": -1.01}, {"member": "α-cristobalite SiO₂(101) with 4.9 single silanols per nm²", "note": "1s of C in AlEt3, bonded to 2 H, C and Al; counted from free AlEt3's C bonded to 2 H, C and Al; its sort is unchecked against measurements", "r²SCAN": -0.9, "HSE06": -0.9, "PBEsol": -0.91}, {"member": "amorphous SiO₂ with 4.1 OH per nm²", "note": "1s of C in AlEt3, bonded to 2 H, C and Al; counted from free AlEt3's C bonded to 2 H, C and Al; its sort is unchecked against measurements", "r²SCAN": -0.97, "HSE06": -0.97, "PBEsol": -1.01}], "agreement": {"margin": 0.1, "all methods": {"on_each_member's_sign": {"agree": 3, "disagree": 0}, "on_each_pair's_order": {"agree": 0, "disagree": 0, "too_close_to_tell": 3}}, "HSE06 against r²SCAN": {"on_each_member's_sign": {"agree": 3, "disagree": 0}, "on_each_pair's_order": {"agree": 0, "disagree": 0, "too_close_to_tell": 3}, "mean_difference": 0.0, "mean_absolute_difference_as_percent_of_the_mean_size": 0.0, "mean_absolute_difference_in_changes_between_members_as_percent_of_their_mean_size": null}, "PBEsol against r²SCAN": {"on_each_member's_sign": {"agree": 3, "disagree": 0}, "on_each_pair's_order": {"agree": 0, "disagree": 0, "too_close_to_tell": 3}, "mean_difference": -0.0233, "mean_absolute_difference_as_percent_of_the_mean_size": 2.4, "mean_absolute_difference_in_changes_between_members_as_percent_of_their_mean_size": null}}}, {"quantity": "shift from free AlEt3's C bonded to 3 H and C, in eV", "methods_and_checks": ["Plane-wave PAW DFT in VASP 6.6.1, as the difference of total energies with and without a core hole, corrected on a surface for the hole's periodic images. Each functional takes the same structure, which r²SCAN+rVV10 in our DFT code relaxed, mostly from a learned potential's proposal. Each element's binding energies are tied to one measured line, so the functionals' agreement on their size shows little, and it's their changes between members that test them. The runs have a frozen core, and on our test molecules r²SCAN's 2p shifts of Al, Si, P and S were on average 6 to 7% larger than all-electron PySCF's, by up to 0.6 eV, and some metals' were off by as large a share or more. A small shift whose initial- and final-state parts nearly cancel can be off by a larger one. A member with unlike atoms of an element gives the sort that its note names. Unless the quantity names an element, that atom can be of another element from one member to the next, as the one that binds comes first. Outside metals each face has its own zero, its vacuum level, so a change of binding energy between faces includes that of their potentials, and spectra wouldn't show it as it stands. Members can differ in their site and coverage, and their own records have the known errors."], "members": [{"member": "α-quartz SiO₂(0001) with 9.7 geminal silanols per nm²", "note": "1s of C in AlEt3, bonded to 3 H and C; counted from free AlEt3's C bonded to 3 H and C; its sort is unchecked against measurements", "r²SCAN": -0.88, "HSE06": -0.88, "PBEsol": -0.92}, {"member": "α-cristobalite SiO₂(101) with 4.9 single silanols per nm²", "note": "1s of C in AlEt3, bonded to 3 H and C; counted from free AlEt3's C bonded to 3 H and C; its sort is unchecked against measurements", "r²SCAN": -0.91, "HSE06": -0.91, "PBEsol": -0.95}, {"member": "amorphous SiO₂ with 4.1 OH per nm²", "note": "1s of C in AlEt3, bonded to 3 H and C; counted from free AlEt3's C bonded to 3 H and C; its sort is unchecked against measurements", "r²SCAN": -0.73, "HSE06": -0.72, "PBEsol": -0.76}], "agreement": {"margin": 0.1, "all methods": {"on_each_member's_sign": {"agree": 3, "disagree": 0}, "on_each_pair's_order": {"agree": 2, "disagree": 0, "too_close_to_tell": 1}}, "HSE06 against r²SCAN": {"on_each_member's_sign": {"agree": 3, "disagree": 0}, "on_each_pair's_order": {"agree": 2, "disagree": 0, "too_close_to_tell": 1}, "mean_difference": 0.00333, "mean_absolute_difference_as_percent_of_the_mean_size": 0.4, "mean_absolute_difference_in_changes_between_members_as_percent_of_their_mean_size": 5.6}, "PBEsol against r²SCAN": {"on_each_member's_sign": {"agree": 3, "disagree": 0}, "on_each_pair's_order": {"agree": 2, "disagree": 0, "too_close_to_tell": 1}, "mean_difference": -0.0367, "mean_absolute_difference_as_percent_of_the_mean_size": 4.4, "mean_absolute_difference_in_changes_between_members_as_percent_of_their_mean_size": 5.6}}}, {"quantity": "shift from the substrate's own line, of a surface atom that the species has changed, in eV", "methods_and_checks": ["Plane-wave PAW DFT in VASP 6.6.1, as the difference of total energies with and without a core hole, corrected on a surface for the hole's periodic images. Each functional takes the same structure, which r²SCAN+rVV10 in our DFT code relaxed, mostly from a learned potential's proposal. Each element's binding energies are tied to one measured line, so the functionals' agreement on their size shows little, and it's their changes between members that test them. The runs have a frozen core, and on our test molecules r²SCAN's 2p shifts of Al, Si, P and S were on average 6 to 7% larger than all-electron PySCF's, by up to 0.6 eV, and some metals' were off by as large a share or more. A small shift whose initial- and final-state parts nearly cancel can be off by a larger one. A member with unlike atoms of an element gives the sort that its note names. Unless the quantity names an element, that atom can be of another element from one member to the next, as the one that binds comes first. Outside metals each face has its own zero, its vacuum level, so a change of binding energy between faces includes that of their potentials, and spectra wouldn't show it as it stands. Members can differ in their site and coverage, and their own records have the known errors."], "members": [{"member": "α-quartz SiO₂(0001) with 9.7 geminal silanols per nm²", "note": "1s of surface O bonded to H and Si, and to Al of the species; its sort is unchecked against measurements", "r²SCAN": 1.02, "HSE06": 1.02, "PBEsol": 0.93}, {"member": "α-cristobalite SiO₂(101) with 4.9 single silanols per nm²", "note": "1s of surface O bonded to H and Si, and to Al of the species; its sort is unchecked against measurements", "r²SCAN": 1.3, "HSE06": 1.29, "PBEsol": 1.21}, {"member": "amorphous SiO₂ with 4.1 OH per nm²", "note": "1s of surface O bonded to H and Si, and to Al of the species; its sort is unchecked against measurements", "r²SCAN": 1.16, "HSE06": 1.17, "PBEsol": 1.05}], "agreement": {"margin": 0.1, "all methods": {"on_each_member's_sign": {"agree": 3, "disagree": 0}, "on_each_pair's_order": {"agree": 3, "disagree": 0}}, "HSE06 against r²SCAN": {"on_each_member's_sign": {"agree": 3, "disagree": 0}, "on_each_pair's_order": {"agree": 3, "disagree": 0}, "mean_difference": 0.0, "mean_absolute_difference_as_percent_of_the_mean_size": 0.6, "mean_absolute_difference_in_changes_between_members_as_percent_of_their_mean_size": 7.1}, "PBEsol against r²SCAN": {"on_each_member's_sign": {"agree": 3, "disagree": 0}, "on_each_pair's_order": {"agree": 3, "disagree": 0}, "mean_difference": -0.0967, "mean_absolute_difference_as_percent_of_the_mean_size": 8.3, "mean_absolute_difference_in_changes_between_members_as_percent_of_their_mean_size": 7.1}}}]}